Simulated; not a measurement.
{"formula": "Sc8RhCu2", "space_group": "C2/m", "property": "magnetic ground state among collinear orders", "method": {"name": "r²SCAN", "program": "dft", "known_error": "On metals with no moment on V to Ni or in an f shell in our tests, it told rightly whether a magnet has a net moment or is an antiferromagnet in 4 of 7, gave moments to 7 of 18 that have no magnetic order, and made weak magnets' moments several times too large. Its competing phases and elements may have used any of our builds. Put on one zero, their energies agreed within 0.13 meV per atom in nine of ten, but about one magnetic run in fifty ended in another state."}, "notes": ["The moments are spins alone, and a site's is that within a sphere whose radius is about 0.4 of its atom's shortest bond.", "A label such as Sc1 counts that element's sites, in the structure's order."], "caution": "Some of these results are doubtful; see the notes after them.", "structure": {"cell": {"a": 15.849, "b": 4.752, "c": 6.254, "beta": 108.93}, "sites": [["Sc", "4i", 0.094, 0, 0.4477], ["Sc", "4i", 0.1689, 0, 0.9756], ["Sc", "4i", 0.3052, 0, 0.6909], ["Sc", "4i", 0.4696, 0, 0.2122], ["Rh", "2a", 0, 0, 0], ["Cu", "4i", 0.3184, 0, 0.293]], "relaxed_in": "r²SCAN", "starting_structure": "a calculated one from the Alexandria database"}, "values": {"magnetic_order": "antiferromagnetic", "kind_of_order_is_decided_in_this_method": false, "net_moment_μB_per_formula_unit": 0.0, "site_moments_μB": {"Sc1": [0.15, -0.15], "Sc4": [0.08, -0.08]}, "list_of_orders": [{"order": "the ground state's order (spins opposed in all of the Sc1–Sc1 pairs at 5.42 Å)", "energy_meV_per_magnetic_atom": -0.8}, {"order": "parallel spins (0.1 μB on Sc)", "energy_meV_per_magnetic_atom": 0}, {"order": "no moments", "energy_meV_per_magnetic_atom": 11.1}]}, "ground_state": {"method": "r²SCAN", "program": "dft", "energy_above_hull_meV_per_atom": 4}, "notes_on_the_results": {"notes": ["By their coarse meshes of k-points, the list's energies can be several meV off.", "The magnetic order is undecided, since the lowest states are too close to rank with confidence. One of them has a net moment of 0.7 μB per formula unit, and the values are for another. Spins are parallel out to 5.33 Å, and opposed in all of the Sc1–Sc1 pairs at 5.42 Å and in none at 5.76 Å. Only some starts reach its moments, and DFT often gives such a metal moments that the real one lacks, so this one's may not be real.", "This is the lowest state found from 13 collinear starts. The list's distances and energies, per magnetic atom, are from rougher runs with fewer k-points, on the structure relaxed from parallel spins. With the full k-points, and relaxed only where that promised a gain, this state lies 1.0 meV per magnetic atom below parallel spins. Relaxing this order promised next to no gain, so its structure is the one to which the parallel start relaxed. The atoms that count as magnetic here are 1/4 of the Sc."]}}